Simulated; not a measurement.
{"formula": "Sr3NiRu2O9", "space_group": "P-3m1", "property": "altermagnetism and spin splitting", "method": {"name": "r²SCAN+U (U = 2.4 eV on Ni)", "program": "dft", "known_error": "Its classing of a given order agreed with a second analysis for all 137 antiferromagnets in our tests, so it is as sure as the calculated order and structure."}, "notes": ["The remaining notes are on the crystal's structure and ground state.", "r²SCAN+U can choose the wrong magnetic order, or give one to a crystal that really has none."], "caution": "The crystal's structure or ground state is in some doubt; see the notes after the results.", "structure": {"cell": {"a": 5.55, "c": 6.813}, "sites": [["Sr", "1a", 0, 0, 0], ["Sr", "2d", "1/3", "2/3", 0.3403], ["Ni", "1b", 0, 0, 0.5], ["Ru", "2d", "1/3", "2/3", 0.8294], ["O", "3e", 0.5, 0, 0], ["O", "6i", 0.1706, 0.8294, 0.6723]], "relaxed_in": "r²SCAN+U (U = 2.4 eV on Ni)", "starting_structure": "a calculated one from the Alexandria database"}, "values": {"is_altermagnet": false, "largest_spin_moment_within_a_sphere_μB": 1.71}, "ground_state": {"method": "r²SCAN+U", "program": "dft", "energy_above_hull_meV_per_atom": 0, "magnetic_order": "antiferromagnetic"}, "notes_on_the_results": {"notes": ["In the calculated order, spins are parallel out to 3.91 Å, and opposed in all of the Ru–Ru pairs at 3.96 Å and in none at 5.52 Å. The real crystal's pattern can be another.", "It isn't an altermagnet, since a translation takes one spin's atoms to the other's, which makes the two spins' bands the same at every k-point. None of the orders that were searched is one.", "The remaining notes are on the crystal's structure and ground state.", "The crystal has moments on Ru, which has no U, and in our tests on such compounds the gap in r²SCAN+U was typically a third of HSE06's.", "The ground state leaves out spin–orbit coupling, which is strong on Ru, and can change or remove the moments, and with them the order and any gap."]}}